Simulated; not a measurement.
{"formula": "Mg2Au4Al3", "space_group": "Cmce", "property": "plasma frequency and Fermi velocity", "method": {"name": "r²SCAN", "program": "The DFT code and BoltzTraP2 26.3.1", "known_error": "In our tests on 28 metals, its plasma frequencies missed the measured ones by 13% in the median and were mostly too high, most of all in the magnets Fe and FeSn, at 1.7 and 2.6 times the measured."}, "notes": ["BoltzTraP2 interpolated the bands from 15120 irreducible k-points. The sums over the Fermi surface are at 300 K, without spin–orbit coupling. The plasma frequency is Drude's, unscreened. All electrons are taken to have one mean free path λ, which isn't calculated. Correlations that make electrons heavier are left out."], "values": {"plasma_frequency_eV": 5.32, "rms_fermi_velocity_1e5_m_per_s": 8.28, "resistivity_times_mean_free_path_1e-16_ohm_m2": 15.3, "lowest_plasma_frequency_eV": 4.73, "highest_plasma_frequency_eV": 6.04, "resistivity_times_mean_free_path_along_best_axis_1e-16_ohm_m2": 12.5, "resistivity_times_mean_free_path_along_worst_axis_1e-16_ohm_m2": 18.3}, "structure": {"cell": {"a": 5.669, "b": 15.967, "c": 7.103}, "sites": [["Mg", "8f", 0, 0.0886, 0.3924], ["Au", "8e", 0.25, 0.4302, 0.25], ["Au", "8f", 0, 0.1694, 0.0359], ["Al", "4a", 0, 0, 0], ["Al", "8e", 0.25, 0.2616, 0.25]], "relaxed_in": "r²SCAN", "starting_structure": "a calculated one from the Alexandria database"}, "ground_state": {"method": "r²SCAN", "program": "dft", "energy_above_hull_meV_per_atom": 64, "magnetic_order": "none"}, "notes_on_the_results": {"notes": ["The plasma frequency is 6.04 eV along b, 5.11 along a and 4.73 along c, with a root mean square of 5.32. On their own k-mesh, these sums have 0.28 states per eV and atom at the Fermi level.", "The resistivity times λ is 12.5 × 10⁻¹⁶ Ω m² along b, 16.1 along a and 18.3 along c, with a harmonic mean of 15.3."]}, "run_times": {"this_property": ["r²SCAN single point with band energies, 35 runs (18 atoms, 144 k-points): from 11 s (bands at 50 k-points) to 1.9 min (bands at 945 k-points) on 16 vCPUs, summing to 33 min.", "BoltzTraP2, band interpolation and Boltzmann transport, 5 runs (18 atoms): from 10 s (9 bands, 50 irreducible k-points) to 35 s (10 bands, 1,994 irreducible k-points) on 4 vCPUs (AMD EPYC), summing to 85 s.", "BoltzTraP2, band interpolation and Boltzmann transport, 2 runs (18 atoms, 10 bands): 99 s (5,348 irreducible k-points) and 15 min (15,120 irreducible k-points) on 32 vCPUs (AMD EPYC).", "Together these used 18 vCPU-hours."]}}